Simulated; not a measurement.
{"formula": "KScCl4", "space_group": "Pbcn", "property": "band gap", "method": {"name": "HSE06, without phonons or spin–orbit coupling, but for the values that name the coupling", "program": "dft"}, "notes": ["Coordinates of k are in the reciprocal axes of the conventional cell."], "values": {"band_gap_eV": 5.54, "gap_type": "indirect, but nearly direct", "valence_top_at": "Γ", "conduction_bottom_at": "zone-boundary point k = (0, 0, 0.5)", "least_direct_gap_eV": 5.56, "least_direct_gap_at": "Γ", "band_gap_with_spin_orbit_eV": 5.54}, "structure": {"cell": {"a": 6.777, "b": 16.416, "c": 6.412}, "sites": [["K", "4c", 0, 0.1748, 0.25], ["Sc", "4c", 0, 0.433, 0.25], ["Cl", "8d", 0.2037, 0.4538, 0.5737], ["Cl", "8d", 0.2278, 0.3317, 0.1285]], "relaxed_in": "r²SCAN+rVV10", "starting_structure": "a guess, made by putting other elements into another crystal's structure, and relaxing or resizing it with learned potentials"}, "ground_state": {"method": "r²SCAN+rVV10", "program": "dft", "energy_above_hull_meV_per_atom": 15, "band_gap_eV": 4.4, "magnetic_order": "none"}, "notes_on_the_results": {"notes": ["Spin–orbit coupling doesn't change the gap in r²SCAN on this structure, and so is taken not to change HSE06's."], "on_the_method": {"known_error": "In our tests on ten ionic halides to which it gave 4 to 6 eV, HSE06 was 1.1 to 2.6 eV narrower than the measured band gap."}}, "run_times": {"this_property": ["HSE06 single point with band energies (24 atoms, 8 k-points, bands at 4 k-points): 12 s on 32 vCPUs (AMD EPYC).", "r²SCAN single point (24 atoms, 18 k-points): 16 s on 4 vCPUs (Intel Xeon).", "r²SCAN single point (24 atoms, 60 k-points): 9 s on 16 vCPUs (AMD EPYC).", "r²SCAN single point with band energies (24 atoms, 18 k-points, bands at 36 k-points): 15 s on 16 vCPUs (Intel Xeon).", "r²SCAN single point with band energies (24 atoms, 18 k-points, bands at 4 k-points): 27 s on 4 vCPUs (Intel Xeon).", "r²SCAN+SOC single point with band energies (24 atoms, 18 k-points, with a search for the band edges over many further k-points): 47 s on 16 vCPUs (Intel Xeon).", "Together these used 28 vCPU-minutes.", "Of these, the runs added for a study of the band edges with spin–orbit coupling (methods run: r²SCAN, r²SCAN+SOC) used 22 vCPU-minutes.", "A calculation may also rest on runs that weren't added for it."]}}